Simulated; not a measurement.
{"formula": "LaNbO4", "space_group": "C2/c", "property": "point defect", "of": {"defect": "Cr on Nb's site"}, "method": {"name": "HSE06 supercell at one k-point, with the atoms held where r²SCAN left them after a search in PBEsol, and corrected for its size", "program": "VASP 6.6.1, with our DFT code for the band gap and the permittivities, and pydefect 0.10.1 for the correction", "known_error": "Twelve levels of V to Ni in five semiconductors, none an oxide or halide, lay 0.2 eV too near the valence band on average and up to 0.75."}, "notes": ["Charges from +1 to −3 were calculated, in a supercell of 60 atoms whose images lie 10.3 Å apart. There, at one mean-value k-point, away from Γ, VASP relaxed 29 defect structures with PBEsol, and then, with r²SCAN, the best at each charge that the defect held. A relaxation stops, often at its first step in the second functional, once it is predicted to gain under 4 meV more in the first or 8 meV in the second, and that gain is counted. One that runs out of steps may have up to 50 meV left. The size correction (after Kumagai and Oba) uses a static permittivity of 14 to 41 by axis.", "Only the nearest neighbours are listed, so longer bonds may be left out.", "In such a compound of Nb, HSE06's gap may be too wide as well as too narrow, and the levels' depths err with it.", "The remaining notes are on the crystal's structure and ground state.", "In a wide-gap oxide of Ti, V, Nb, Ta, Mo or W, the gap in r²SCAN is typically 0 to 15% below the measured edge of absorption, by our tests."], "caution": "Some of these results are doubtful; see the notes after them.", "values": {"host_band_gap_eV": 5.37, "stable_charges": [1, 0, -1, -2], "transition_levels": [{"charges": "+1/0", "above_valence_band_eV": 2.05, "below_conduction_band_eV": 3.32}, {"charges": "0/-1", "above_valence_band_eV": 2.6, "below_conduction_band_eV": 2.76}, {"charges": "-1/-2", "above_valence_band_eV": 3.83, "below_conduction_band_eV": 1.54}]}, "structure": {"cell": {"a": 7.401, "b": 11.563, "c": 5.241, "beta": 131.53}, "sites": [["La", "4e", 0, 0.1287, 0.25], ["Nb", "4e", 0, 0.6069, 0.25], ["O", "8f", 0.1497, 0.2949, 0.6602], ["O", "8f", 0.2386, 0.4665, 0.179]], "relaxed_in": "r²SCAN", "starting_structure": "a measured one from the Crystallography Open Database"}, "ground_state": {"method": "r²SCAN", "program": "our DFT code", "energy_above_hull_meV_per_atom": 0, "magnetic_order": "none"}, "notes_on_the_results": {"notes": ["VASP then ran HSE06 on five of the defect's structures and on the perfect cell, with the atoms held. Those are the states that were stable in r²SCAN or might become so, and the hybrid hasn't tested any other charge. The valence-band top is the perfect cell's highest level, moved by r²SCAN's step from its k-point to the true top, and the gap of 5.4 eV is HSE06's by our DFT code.", "As the Fermi level rises through the gap, the defect's charge goes from +1 to 0, then −1, then −2. (+1/0) lies 2.05 eV above the valence-band top and 3.32 eV below the conduction-band bottom. (0/−1) lies 2.60 eV above the valence-band top and 2.76 eV below the conduction-band bottom. (−1/−2) lies 3.83 eV above the valence-band top and 1.54 eV below the conduction-band bottom.", "Counting from the valence-band top, the study from r²SCAN's energies, in the same gap, has (+1/0) at 2.49 eV; (0/−1) at 2.97 eV; (−1/−2) at 4.11 eV.", "At a charge of +1, it has 4 O at 1.66 Å, where Nb had 4 O at 1.85 to 1.91 Å. At a charge of 0, with one unpaired electron and 96% of the atoms' spin on one Cr, it has 4 O at 1.71 to 1.73 Å, where Nb had 4 O at 1.85 to 1.91 Å. At a charge of −1, with two unpaired electrons and 97% of the atoms' spin on one Cr, it has 4 O at 1.78 to 1.82 Å, where Nb had 4 O at 1.85 to 1.91 Å. At a charge of −2, with three unpaired electrons and 97% of the atoms' spin on one Cr, it has 4 O at 1.87 to 1.98 Å, where Nb had 4 O at 1.85 to 1.91 Å.", "At a charge of −3, HSE06 leaves a force of 0.8 eV/Å, net of any in the perfect cell, on an atom of a localised state that misses being stable by 0.00 eV, so that state might gain up to some tenths of an eV by relaxing.", "At a charge of −1 at least one starting structure didn't settle, or rearranged the whole cell, and is left out. Where Cr has a partly filled d or f shell, its levels are less sure, since its structures and spins are r²SCAN's, and a hybrid too can misplace such a shell."]}, "run_times": {"this_property": ["Our DFT code, r²SCAN single point (12 atoms, 60 k-points): 9 s on 4 vCPUs (AMD EPYC).", "Our DFT code, HSE06 single point with band energies (12 atoms, 32 k-points, bands at 6 k-points): 83 s on 16 vCPUs (AMD EPYC).", "Our DFT code, r²SCAN single point with band energies (12 atoms, 128 k-points, bands at 4 k-points): 12 s on 4 vCPUs (AMD EPYC).", "Our DFT code, r²SCAN DFPT Γ-point phonons, permittivity and Born charges with their ground state (12 atoms, 60 k-points, further k-points of its own for the field's response): 13 s on 16 vCPUs (AMD EPYC).", "Our DFT code, r²SCAN DFPT Γ-point phonons with their ground state (12 atoms, 224 k-points): 48 s on 16 vCPUs (Intel Xeon).", "pydefect, finite-size charge corrections, 28 runs: 2 to 3 s each on 4 vCPUs, summing to 71 s.", "Its runs, timed or not, include those on the perfect crystal, and the semilocal search for the defect's structures."]}}